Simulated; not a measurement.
{"formula": "Li2CdSiS4", "space_group": "Pmn2_1", "property": "point defect", "of": {"defect": "Ni on Li's site"}, "method": {"name": "HSE06 supercell at one k-point, with the atoms held where r²SCAN left them after a search in PBEsol, and corrected for its size", "program": "VASP 6.6.1, with our DFT code for the band gap and the permittivities, and pydefect 0.10.1 for the correction", "known_error": "Twelve levels of V to Ni in five semiconductors, none an oxide or halide, lay 0.2 eV too near the valence band on average and up to 0.75."}, "notes": ["Charges from +3 to −1 were calculated, in a supercell of 64 atoms whose images lie 12.0 Å apart. There, at one mean-value k-point, away from Γ, VASP relaxed 23 defect structures with PBEsol, and then, with r²SCAN, the best at each charge that the defect held. A relaxation stops, often at its first step in the second functional, once it is predicted to gain under 4 meV more in the first or 8 meV in the second, and that gain is counted. One that runs out of steps may have up to 50 meV left. The size correction (after Kumagai and Oba) uses a static permittivity of 6.3 to 8.1 by axis.", "VASP then ran HSE06 on five of the defect's structures and on the perfect cell, with the atoms held. Those are the states that were stable in r²SCAN or might become so, with any other spin that lay lowest in PBEsol but that neither of the two could hold, and the hybrid hasn't tested any other charge. The valence-band top is the perfect cell's highest level, moved by r²SCAN's step from its k-point to the true top, and the gap of 3.9 eV is HSE06's by our DFT code.", "Where Ni has a partly filled d or f shell, its levels are less sure, since its structures and spins come from semilocal functionals, and a hybrid too can misplace such a shell.", "Only the nearest neighbours are listed, so longer bonds may be left out.", "The remaining notes are on the crystal's structure and ground state.", "The gap in r²SCAN is typically 20 to 30% too narrow, by our tests."], "caution": "Some of these results are doubtful; see the notes after them.", "structure": {"cell": {"a": 7.662, "b": 6.801, "c": 6.342}, "sites": [["Li", "4b", 0.2457, 0.1702, 0], ["Cd", "2a", 0, 0.3554, 0.4998], ["Si", "2a", 0, 0.6756, 1.0006], ["S", "2a", 0, 0.3761, 0.903], ["S", "2a", 0, 0.6947, 0.3361], ["S", "4b", 0.223, 0.8282, 0.8825]], "relaxed_in": "r²SCAN", "starting_structure": "a calculated one from the Open Quantum Materials Database"}, "values": {"host_band_gap_eV": 3.87, "stable_charges": [1, 0], "transition_levels": [{"charges": "+1/0", "above_valence_band_eV": 1.86, "below_conduction_band_eV": 2.01}]}, "ground_state": {"method": "r²SCAN", "program": "our DFT code", "energy_above_hull_meV_per_atom": 0, "magnetic_order": "none"}, "notes_on_the_results": {"notes": ["As the Fermi level rises through the gap, the defect's charge goes from +1 to 0. (+1/0) lies 1.86 eV above the valence-band top and 2.01 eV below the conduction-band bottom. No negative state was found to be stable in the gap (though the crossing (0/−1) lies only 0.29 eV inside the conduction band).", "Counting from the valence-band top, the study from r²SCAN's energies, in the same gap, has (+2/+1) at 0.04 eV; (+1/0) at 1.88 eV; (0/−1) at 3.45 eV.", "At a charge of +1, with two unpaired electrons and 88% of the atoms' spin on one Ni, it has 4 S at 2.29 to 2.34 Å, where Li had 4 S at 2.39 to 2.45 Å. At a charge of 0, with one unpaired electron and 96% of the atoms' spin on one Ni, it has 4 S at 2.28 to 2.35 Å, where Li had 4 S at 2.39 to 2.45 Å.", "In HSE06 some of the charge is in a band at a charge of +3, so that state is left out.", "HSE06 often makes so wide a gap too narrow, by a few tenths of an eV or, in the widest, by over 2 eV, so levels may lie further from one edge or both than is given, and one just inside the true gap may be missed."]}, "run_times": {"this_property": ["Our DFT code, r²SCAN single point (16 atoms, 36 k-points): 9 s on 4 vCPUs (AMD EPYC 9R45).", "Our DFT code, HSE06 single point with band energies (16 atoms, 3×3×3 k-mesh, bands at 2 k-points): 56 s on 16 vCPUs (AMD EPYC).", "Our DFT code, r²SCAN single point with band energies (16 atoms, 64 k-points, bands at 4 k-points): 23 s on 4 vCPUs (AMD EPYC).", "Our DFT code, r²SCAN DFPT Γ-point phonons, permittivity and Born charges with their ground state (16 atoms, 36 k-points, further k-points of its own for the field's response): 6 s on one H100 GPU.", "pydefect, finite-size charge corrections, 29 runs: 1 to 3 s each on 4 vCPUs, summing to 58 s.", "Its runs, timed or not, include those on the perfect crystal, and the semilocal search for the defect's structures."]}}